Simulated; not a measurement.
{"formula": "TaNb2Zn", "space_group": "P4/mmm", "property": "relaxed structure and formation energy", "method": {"name": "r²SCAN", "program": "dft", "known_error": "On alloys and other crystals with few anions or none in our tests, it missed measured formation enthalpies by 0.05 eV per atom and volumes by 1.5% on average. Its competing phases and elements may have used any of our builds. Put on one zero, their energies agreed within 0.13 meV per atom in nine of ten, but about one magnetic run in fifty ended in another state."}, "notes": ["A learned potential took the relaxation's first steps, and DFT finished it. No distortion of lower symmetry was looked for, except any that an order of spins or orbitals brings, so the crystal may be unstable against one.", "The values with spin–orbit coupling rest on a further run, with no atom moved. All the others leave it out.", "The hull is built from a list of measured and predicted phases of these elements, in the same method. Most of those were relaxed by a learned potential and then loosely by DFT, which in a few left the potential's cell as it was.", "In our tests the cohesive energies of 22 transition metals missed by 0.4 eV per atom on average, and a compound carries its elements' errors in proportion.", "The states at the Fermi level are averaged over about 0.1 eV.", "The formation energy is relative to bcc Ta, bcc Nb and hcp Zn.", "Our list of phases has no other structure of this formula, so none was compared."], "values": {"formation_energy_eV_per_atom": -0.041, "energy_above_hull_meV_per_atom": 57, "cohesive_energy_eV_per_atom": 5.61, "band_gap_eV": 0.0, "states_at_fermi_level_per_eV_per_atom": 0.83, "unenhanced_sommerfeld_coefficient_mJ_per_K2_per_mol_of_atoms": 1.96, "density_g_per_cm3": 10.55, "volume_Å3_per_atom": 17.0, "magnetic_order": "none", "formation_energy_with_spin_orbit_eV_per_atom": -0.041, "band_gap_with_spin_orbit_eV": 0.0, "states_at_fermi_level_with_spin_orbit_per_eV_per_atom": 0.85, "dimensions_of_bonding": 3, "is_polar": false, "nearest_neighbours_Å": {"Nb–Zn": 2.8, "Ta–Nb": 2.83}, "neighbours": {"Ta": "8 Nb at 2.83 Å, 2 Zn at 3.01 Å and 4 Ta at 3.36 Å", "Nb": "4 Zn at 2.80 Å, 4 Ta at 2.83 Å and 6 Nb (1 at 2.94, 1 at 3.08 and 4 at 3.36 Å)", "Zn": "8 Nb at 2.80 Å and 2 Ta at 3.01 Å"}, "shortest_distances_of_other_pairs_Å": {"Zn–Zn": 3.36}, "lowest_mixture_of_other_formulas": [{"formula": "Ta2Nb3", "space_group": "C2/m", "share_of_atoms": 0.476, "formation_energy_eV_per_atom": -0.005, "structure_is_by_analogy": true}, {"formula": "Nb6Zn7", "space_group": "R-3m", "share_of_atoms": 0.464, "formation_energy_eV_per_atom": -0.204, "structure_is_from": "the Materials Project"}, {"formula": "Ta", "space_group": "P-42_1m", "share_of_atoms": 0.059, "formation_energy_eV_per_atom": -0.01, "lies_below_the_elements_reference": true, "structure_is_from": "the Materials Project"}], "energy_above_that_mixture_meV_per_atom": 57}, "structure": {"cell": {"a": 3.362, "c": 6.017}, "sites": [["Ta", "1a", 0, 0, 0], ["Nb", "2h", 0.5, 0.5, 0.2557], ["Zn", "1b", 0, 0, 0.5]], "relaxed_in": "r²SCAN", "before_relaxation": {"source": "a calculated one from the Alexandria database", "space_group": "P4/mmm", "cell": {"a": 3.385, "c": 6.048}, "sites": [["Ta", "1a", 0, 0, 0], ["Nb", "2h", 0.5, 0.5, 0.2562], ["Zn", "1b", 0, 0, 0.5]]}}, "notes_on_the_results": {"notes": ["No lower state came from starting with parallel or opposed spins."]}, "run_times": {"relaxation_and_ground_state": ["The learned potential PET-MAD, first guess at the structure, which DFT may not use (4 atoms): 18 s on 4 vCPUs (AMD EPYC).", "r²SCAN single point, 16 runs: from 3 s (4 atoms, 512 k-points, light settings) to 13 s (8 atoms, 243 k-points, spin-polarised, light settings) on 4 vCPUs (AMD EPYC), summing to 2.0 min.", "r²SCAN relaxation (4 atoms, 512 k-points, 8 steps): 15 s on 4 vCPUs (AMD EPYC).", "r²SCAN relaxation (4 atoms, 3,150 k-points, 5 steps): 11 s on 16 vCPUs (AMD EPYC).", "r²SCAN single point with band energies (4 atoms, 640 k-points, bands at 288 k-points): 7 s on 4 vCPUs (AMD EPYC).", "r²SCAN single point with density of states (4 atoms, 2,000 k-points): 12 s on 4 vCPUs (AMD EPYC).", "r²SCAN+SOC single point with density of states (4 atoms, 2,000 k-points): 12 s on 16 vCPUs (AMD EPYC).", "Together these used 18 vCPU-minutes."]}}